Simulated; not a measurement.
{"formula": "Rb2TlAlF6", "space_group": "Fm-3m", "property": "effective masses", "method": {"name": "r²SCAN without spin–orbit coupling or phonons, as the bare bands' conductivity masses, averaged over each edge's carriers at 300 K", "program": "The DFT code and BoltzTraP2 26.3.1"}, "notes": ["The distance to the next band is the least at one k-point, among the states within 0.1 eV of the edge.", "Spin–orbit coupling on its heavy atoms can change the masses markedly.", "The remaining notes are on the crystal's structure and ground state.", "Without spin–orbit coupling, the gap in r²SCAN of a halide of Tl or Pb is typically about 10% too narrow.", "With spin–orbit coupling a gap in r²SCAN is usually too narrow, so it needn't be nearer the real one than the gap without."], "caution": "Some of these results are doubtful; see the notes after them.", "structure": {"cell": {"a": 8.879}, "sites": [["Rb", "8c", 0.25, 0.25, 0.25], ["Tl", "4a", 0, 0, 0], ["Al", "4b", 0.5, 0.5, 0.5], ["F", "24e", 0.2957, 0, 0]], "relaxed_in": "r²SCAN", "starting_structure": "a calculated one from the Materials Project"}, "values": {"electron_mass_mₑ": 1.4, "electron_density_of_states_mass_mₑ": 4.8, "effective_density_of_conduction_states_at_300_K_per_cm3": 2.7e+20, "conduction_bottom_at": "L", "distance_to_the_next_conduction_band_eV": 0.63, "hole_mass_mₑ": 4.3, "hole_density_of_states_mass_mₑ": 15, "effective_density_of_valence_states_at_300_K_per_cm3": 1.4e+21, "valence_top_at": "W", "distance_to_the_next_valence_band_eV": 1.46}, "ground_state": {"method": "r²SCAN", "program": "dft", "energy_above_hull_meV_per_atom": 14, "magnetic_order": "none"}, "notes_on_the_results": {"on_the_method": {"known_error": "We have no test on bands as narrow as its holes', whose masses depend strongly on the functional, and whose real carriers often hop as small polarons."}}, "run_times": {"this_property": ["r²SCAN single point with band energies, 2 runs (10 atoms, 4×4×4 k-mesh): 7 s (bands at 20 k-points) and 17 s (bands at 124 k-points) on 4 vCPUs (Intel Xeon).", "r²SCAN single point with band energies, 3 runs (10 atoms, 4×4×4 k-mesh): from 5 s (bands at 195 k-points) to 7 s (bands at 320 k-points) on 16 vCPUs (Intel Xeon), summing to 19 s.", "BoltzTraP2, band interpolation and Boltzmann transport (10 atoms, 2 bands, 299 irreducible k-points): 4 s on 4 vCPUs (Intel Xeon).", "Together these used 6.9 vCPU-minutes."]}}